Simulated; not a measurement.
{"formula": "KVOF4", "space_group": "P2_1/c", "property": "spin–orbit splittings at the band edges", "method": {"name": "r²SCAN with spin–orbit coupling", "program": "dft", "known_error": "In our tests on 11 semiconductors with no atom heavier than tellurium, r²SCAN's split-off energies were typically 5% under the measured ones (in Carrier and Wei, arXiv:cond-mat/0403409), while its gaps are usually too narrow, and its spin splittings have had only one test against measurement (Sakano et al., arXiv:1205.3005)."}, "notes": ["The bands, and so the gap, were made self-consistent with spin–orbit coupling, with no atom moved.", "The crystal has an inversion, which with time reversal keeps every level twofold, so no band's spins are split.", "Coordinates of k are in the reciprocal axes of the conventional cell.", "The remaining notes are on the crystal's structure and ground state.", "In a chromate or an alkali metal's vanadate, the gap in r²SCAN can be too wide, as four were by 15 to 23% in our tests."], "values": {"r²SCAN_gap_without_the_coupling_eV": 3.83, "r²SCAN_gap_with_the_coupling_eV": 3.83, "valence_top_at": "zone-boundary point k = (0.5, 0, 0)", "conduction_bottom_at": "zone-boundary point k = (0.5, 0, 0)", "valence_spin_splitting_meV": 0, "valence_spin_splitting_coefficient_α_eV_Å": 0, "conduction_spin_splitting_meV": 0, "conduction_spin_splitting_coefficient_α_eV_Å": 0}, "structure": {"cell": {"a": 5.516, "b": 13.474, "c": 5.453, "beta": 95.6}, "sites": [["K", "4e", 0.2284, 0.1196, 0.0134], ["V", "4e", 0.2924, 0.6452, 0.977], ["O", "4e", 0.2122, 0.5837, 0.2001], ["F", "4e", 0.0261, 0.7181, 0.8822], ["F", "4e", 0.2108, 0.5639, 0.7185], ["F", "4e", 0.396, 0.1078, 0.5322], ["F", "4e", 0.4226, 0.7434, 0.6424]], "relaxed_in": "r²SCAN", "starting_structure": "a calculated one from the Materials Project"}, "ground_state": {"method": "r²SCAN", "program": "dft", "energy_above_hull_meV_per_atom": 0, "magnetic_order": "none"}, "notes_on_the_results": {"notes": ["Without the coupling, neither edge is a threefold level that lies clear of the other bands, so no split-off energy is given."]}, "run_times": {"this_property": ["r²SCAN+SOC single point with band energies (28 atoms, 24 k-points, with a search for the band edges over many further k-points): 28 s on 16 vCPUs (AMD EPYC)."]}}